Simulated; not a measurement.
{"material": "amorphous Sn₆₃Ga₂₇W₁₀ oxide", "nominal_atomic_percent": {"Ga": 9.11, "O": 66.27, "Sn": 21.25, "W": 3.37}, "how_its_cells_were_made": "The learned potential PET-MAD-S 1.6 cooled 6 melts of about 101 atoms (starting temperature 3400 to 3800 K) at 74 to 84 K/ps, with its pressure corrected to DFT's, to 45% of their starting temperature, and then to 300 K in a few ps. VASP, in r²SCAN+rVV10 without spin, then relaxed each glass's atoms and volume at 0 K. Springs kept the hot anions from pairing. So fast a quench leaves more disorder than a real glass has, and the composition may really crystallise or unmix.", "cell": "Number 2 of 6. One cell's values scatter about the glass's.", "atoms_in_the_cell": {"Ga": 8, "O": 66, "Sn": 21, "W": 4}, "structure": {"method": "A learned potential's quench, last relaxed in r²SCAN+rVV10 by our DFT code.", "cubic_cell_side_angstrom": 10.861, "positions_angstrom": {"Ga": [[9.57, 7.82, 7.62], [2.52, 1.34, 4.99], [2.43, 3.9, 6.79], [1.24, 4.99, 1.29], [1.74, 10.49, 0.63], [0.97, 6.02, 8.47], [7.74, 2.65, 2.89], [7.65, 10.81, 4.68]], "O": [[3.85, 4.48, 8.03], [3.49, 2.35, 9.66], [4.62, 5.77, 0.09], [6.85, 4.05, 1.95], [6.06, 1.18, 8.64], [8.56, 10.76, 9.98], [9.14, 9.62, 7.47], [4.7, 5.59, 2.96], [6.39, 5.24, 5.14], [7.88, 4.07, 7.21], [4.38, 9.95, 6.83], [1.23, 10.82, 5.03], [3.06, 1.9, 6.81], [3.56, 0.15, 8.95], [10.14, 4.15, 5.91], [10.63, 1.81, 3.37], [8.8, 6.36, 3.75], [1.88, 6.78, 1.34], [9.29, 7.37, 1.08], [1.36, 10.57, 7.76], [3.45, 8.21, 4.67], [2.61, 3.89, 0.92], [10.15, 5.07, 8.63], [10.24, 8.67, 3.35], [6.44, 7.61, 0.08], [6.75, 7.35, 2.54], [5.01, 2.94, 3.55], [2.26, 5.81, 9.76], [1.4, 6.78, 3.97], [7.04, 0.62, 6.36], [8.62, 6.86, 6.46], [6.78, 9.19, 4.83], [3.4, 0.45, 0.86], [8.8, 3.64, 4.03], [8.24, 7.42, 9.14], [1.38, 5.5, 6.75], [1.34, 2.91, 5.29], [4.44, 8.11, 9.31], [6.64, 9.23, 8.15], [2.54, 7.57, 7.54], [4.38, 0.71, 4.9], [2.58, 1.61, 3.2], [0.16, 8.4, 6.32], [2.15, 9.05, 10.28], [5.62, 1.97, 0.93], [6.03, 6.34, 8.02], [4.97, 10.17, 2.9], [9.67, 1.31, 7.38], [9.5, 10.73, 4.79], [7.7, 5.28, 10.78], [8.9, 2.65, 9.62], [10.76, 7.42, 9.06], [7.0, 1.17, 3.51], [5.84, 3.69, 9.65], [1.05, 3.12, 8.05], [3.42, 4.7, 5.28], [5.89, 10.12, 10.77], [7.92, 9.48, 2.32], [5.45, 3.08, 6.25], [8.6, 2.2, 1.26], [4.16, 8.07, 1.56], [1.79, 9.67, 2.43], [10.52, 4.91, 0.48], [0.87, 1.0, 10.24], [0.58, 4.48, 3.06], [10.72, 10.81, 1.34]], "Sn": [[1.99, 1.45, 8.63], [4.84, 0.86, 10.3], [7.87, 0.16, 8.16], [9.77, 3.3, 7.83], [6.04, 9.11, 1.56], [1.72, 7.26, 5.8], [9.78, 1.12, 10.85], [6.19, 5.87, 1.34], [10.66, 10.45, 6.48], [0.12, 10.58, 3.31], [5.92, 4.32, 7.74], [8.4, 5.24, 5.48], [9.48, 6.16, 10.26], [4.88, 9.56, 4.9], [7.35, 3.27, 0.05], [3.6, 4.25, 10.1], [3.01, 9.29, 8.28], [3.21, 7.35, 10.75], [2.58, 7.89, 2.85], [4.39, 1.24, 2.51], [5.08, 1.16, 6.81]], "W": [[8.78, 7.84, 2.7], [10.76, 3.36, 4.21], [4.91, 4.5, 4.35], [6.39, 7.77, 9.07]]}}, "density": {"method": "The volume that VASP's r²SCAN+rVV10 gave after the learned potential's quench.", "known_error": "It was 4% from the measured density (root mean square) in 45 oxide glasses and dense films.", "g_per_cm3": 6.28}, "thermal_conductivity": {"method": "Calculated by the harmonic theory of Allen and Feldman, in r²SCAN+rVV10 without spin, by our plane-wave PAW DFT code. That relaxed the cell's atoms again at its volume, to 0.003 eV/Å, and found its force constants by perturbation theory, at 500 eV and Γ. They were interpolated to 4×4×4 wavevectors, with the long-ranged forces of the Born charges. A mode's diffusivity sums its couplings to the others by the heat flux, and we gave that sum's delta function a Gaussian's standard deviation of 1.1 meV, which is four spacings of the lower half of the modes. The modes have Bose–Einstein statistics, and the structure is frozen at every temperature. Anharmonicity, the long free paths of sound waves, any electrons' heat and a film's interfaces are left out.", "known_error": "It usually reads low, and it failed its check on films. For about 55 bulk oxide glasses at room temperature, it gave a median 0.8 of the measured value, and 0.65 to 1.1 for eight in ten. About a quarter of those were measured as diffusivities, which we multiplied by our own heat capacities. For 19 oxide and nitride films the median was 0.8 too, but that range was 0.5 to 1.6, and it predicted the changes between one laboratory's films no better than assuming none. In–Zn and In–Ga–Zn oxides read 0.45 to 0.75, and no oxide of Hf or Zr could be checked. Other temperatures are nearly unchecked, and the cold values can be much lower still, as Si₃N₄'s was at 100 K.", "at_300_k_w_per_m_k": 0.783, "along_x_y_and_z_at_300_k_w_per_m_k": [0.794, 0.756, 0.798], "by_temperature_w_per_m_k": {"100 K": 0.435, "150 K": 0.576, "200 K": 0.671, "250 K": 0.736, "300 K": 0.783, "400 K": 0.841, "500 K": 0.874, "600 K": 0.894}}, "dielectric_response": {"method": "Perturbation theory in r²SCAN+rVV10 by our DFT code, on a shifted 2×2×2 mesh, with the ions' part from the harmonic modes at Γ. One soft mode can dominate that part in a cell.", "known_error": "These weren't themselves checked against measurements. In 356 oxide cells both constants were a median 2% above those of a method in VASP, whose static constant erred by about 25% against measured oxides. That one was 1.6 to 1.8 times too high for five of nine films with much La or Zr, and only 0.4 to 0.6 of the four highest measured constants, those of Nb₂O₅, SrTa₂O₆, LaLuO₃ and a bismuth borate.", "electronic_dielectric_constant": 4.06, "static_dielectric_constant": 13.3, "mean_born_charges_e": {"Ga": 3.21, "O": -2.04, "Sn": 4.19, "W": 5.34}}, "run_times": ["r²SCAN+rVV10 relaxation, perturbation theory with a field and Allen–Feldman sums in our DFT code (99 atoms): 590 s on 16 vCPUs (AMD EPYC)."]}